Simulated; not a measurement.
{"formula": "YAu2", "space_group": "I4/mmm", "property": "surface energy and work function", "of": {"face": "(0 0 1)", "termination": "Au, with Y at 1.49 Å beneath it as cut"}, "method": {"name": "r²SCAN on a slab", "program": "dft", "known_error": "In our r²SCAN tests, work functions were 0.2 eV too low on average and up to 0.7 (37 faces of 16 crystals), and five elements' mean surface energies within 21% of measurement; compounds' are untested."}, "notes": ["The surface stress is rough: in our test on one face of a metal, it went from 0.8 to 1.9 N/m with the mesh and the thickness.", "The cut breaks 28.8 Au–Au (3.05 Å) and 14.4 Y–Au (3.02 Å) bonds per nm², for the two new faces together.", "The slab is bare and stoichiometric. A learned potential (PET-OMat) chose its cut and starting positions, from which r²SCAN relaxed it. A reconstruction may have been missed, and no other thickness was tried.", "The values leave out spin–orbit coupling."], "structure": {"cell": {"a": 3.727, "c": 9.014}, "sites": [["Y", "2a", 0, 0, 0], ["Au", "4e", 0, 0, 0.3347]], "relaxed_in": "r²SCAN", "starting_structure": "a calculated one from the Materials Project", "slab": {"atoms": 9, "thickness_A": 13.5, "surface_cell": {"a": 3.73, "b": 3.73, "gamma": 90.0}}}, "values": {"surface_energy_J_per_m2": 1.34, "work_function_eV": 4.66, "tensile_surface_stress_averaged_over_directions_N_per_m": 1.2, "outer_atoms_move_out_from_slab_middle_A": {"Au": -0.02}}, "ground_state": {"method": "r²SCAN", "program": "dft", "energy_above_hull_meV_per_atom": 0, "magnetic_order": "none"}, "run_times": {"this_property": ["The learned potential PET-OMat, first guess at the structure, which DFT may not use (3 atoms): 8 s on 4 vCPUs (AMD EPYC).", "The learned potential PET-OMat, screening and relaxations of candidate slabs, 3 runs (at most 112 atoms): from 29 s (1 face) to 75 s (12 faces) on 16 vCPUs, summing to 2.3 min.", "r²SCAN relaxation in a fixed cell, 2 runs (cell with vacuum): 15 s (18 atoms, 49 k-points, 3 steps) and 24 s (15 atoms, 100 k-points, 4 steps) on 16 vCPUs (AMD EPYC).", "r²SCAN relaxation in a fixed cell (9 atoms, 100 k-points, cell with vacuum, 4 steps): 23 s on 4 vCPUs (AMD EPYC).", "r²SCAN single point, 2 runs (cell with vacuum): 23 s (18 atoms, 121 k-points) and 26 s (15 atoms, 225 k-points) on 16 vCPUs (AMD EPYC).", "r²SCAN single point, 4 runs: from 14 s (3 atoms, 15×15×15 k-mesh) to 31 s (3 atoms, 4,275 k-points) on 4 vCPUs (AMD EPYC), summing to 96 s.", "Together these used 69 vCPU-minutes.", "These runs were for 3 cuts of its faces together."]}}